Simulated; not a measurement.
{"formula": "Na3Si17", "space_group": "Fd-3m", "property": "relaxed structure and ground state", "method": {"name": "AM05", "program": "VASP 6.6.1", "in_general": "The crystal is relaxed with density functional theory in VASP, a plane-wave PAW code, using AM05, a GGA functional, with spin. DFT starts from a learned potential's guess (PET-MAD or PET-OMat) where that lies near the starting structure, and from the starting structure too where the guess goes far. A few collinear magnetic orders are tried wherever a moment survives, and the relaxation keeps the starting symmetry unless such an order lowers it. All this is at 0 K, for perfectly ordered crystals, without zero-point energy, spin–orbit coupling, a Hubbard U or long-range dispersion forces. VASP gives the energies, forces and stresses, and our own optimiser moves the atoms and the cell, with the stress corrected for the finite cutoff."}, "values": {"volume_Å3_per_atom": 19.82, "density_g_per_cm3": 2.29, "formation_energy_eV_per_atom": -0.024, "band_gap_eV": 0.0, "magnetic_order": "none"}, "structure": {"origin_choice": 2, "cell": {"a": 14.692}, "sites": [["Na", "8a", 0.125, 0.125, 0.125], ["Na", "16d", 0.5, 0.5, 0.5], ["Si", "8b", 0.375, 0.375, 0.375], ["Si", "32e", 0.2821, 0.2821, 0.2821], ["Si", "96g", 0.0675, 0.0675, 0.8711]], "relaxed_in": "AM05", "starting_structure": "a measured one from the Crystallography Open Database", "before_relaxation": {"space_group": "Fd-3m", "origin_choice": 2, "cell": {"a": 14.716}, "sites": [["Na", "8a", 0.125, 0.125, 0.125], ["Na", "16d", 0.5, 0.5, 0.5], ["Si", "8b", 0.375, 0.375, 0.375], ["Si", "32e", 0.282, 0.282, 0.282], ["Si", "96g", 0.0674, 0.0674, 0.8712]]}}, "measured": ["Measured at an unlisted temperature: a = 14.716 Å (Stefanoski et al., Crystal Growth & Design, 2013; COD 4507227). The relaxed volume is 0.5% smaller. In the measured cell, the relaxed fractional coordinates put every atom within 0.01 Å of its measured place."], "notes_on_the_results": {"notes": ["Relaxed Na₃Si₁₇: space group Fd-3m, 40 atoms in the primitive cell, 19.82 Å³ per atom, 2.29 g/cm³", "Neighbours: Na1 has 28 Si (12 at 3.92 and 16 at 4.00 Å). Na2 has 20 Si (2 at 3.18, 6 at 3.27 and 12 at 3.37 Å). Si1 has 4 Si at 2.36 Å and 4 Na at 3.18 Å. Si2 has 4 Si (1 at 2.36 and 3 at 2.37 Å) and 3 Na at 3.27 Å. Si3 has 4 Si (2 at 2.36, 1 at 2.37 and 1 at 2.39 Å) and 2 Na at 3.37 Å [2 more Na at 3.92 to 4.00 Å].", "Formation energy: −0.024 eV per atom, from bcc Na (space group Im-3m) and Si (space group Fd-3m).", "Magnetism: no moments survive from a start with parallel spins.", "Band gap (AM05): none, so it is a metal. Its Fermi level lies about 0.8 eV above a gap of about 0.7 eV, with 6 electrons between them for every 40 atoms. The density of states at the Fermi level, averaged over about 0.1 eV, is 0.32 per eV per atom."]}, "run_times": {"this_calculation": ["The learned potential PET-MAD, first guess at the structure, which DFT may not use (40 atoms): 10 s on 4 vCPUs (Intel Xeon).", "VASP, AM05 single point (40 atoms, 2×2×2 k-mesh, spin-polarised, light settings): 69 s on 32 vCPUs (AMD EPYC).", "The learned potential PET-OMat, finite-difference Hessian to precondition DFT's relaxation, 2 runs (40 atoms): 10 to 11 s each on 4 vCPUs.", "VASP, AM05 relaxation, 2 runs (40 atoms, 3 steps): 2.6 min (3×3×3 k-mesh) and 3.7 min (4×4×4 k-mesh) on 32 vCPUs (AMD EPYC).", "VASP, AM05 single point with band energies (40 atoms, 4×4×4 k-mesh, bands at 22 k-points): 3.2 min on 32 vCPUs (AMD EPYC).", "Together these used 5.7 vCPU-hours."]}}